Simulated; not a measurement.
{"formula": "Ag2Au2Al", "space_group": "Cmc2_1", "property": "optical response and colour of a metal", "method": {"name": "r²SCAN", "program": "dft", "known_error": "In our tests on 21 metals, its reflectance near 633 nm missed the measured one by 4 percentage points in the median, but by 19 to 28 in copper, TiN and AuAl₂, and in an earlier test by 38 in VN."}, "notes": ["The spectrum is that of independent particles, without local fields or spin–orbit coupling. The free electrons' damping isn't calculated, but taken as 0.1 eV. The transitions between bands are smeared by 0.1 eV, and their lifetimes, which would smooth peaks and dips, are left out.", "A reflectance is a flat surface's at normal incidence, and the colour is that of its mirror reflection in daylight. They and ε are means over polarisations. The film is free-standing and has that mean ε, and the sunlight is AM1.5G. The sphere is far smaller than the wavelength, and a value for a range is a mean over photon energy.", "r²SCAN puts the filled d bands of Ag and Au too high, so any transitions from them begin too low, in a true metal by some tenths of an eV.", "The lowest plasmon is taken as the first energy at which ε₁ rises through zero with an ε₂ under 2, or under 5 if that zero is sharp."], "values": {"unscreened_plasma_energy_of_free_electrons_eV": 6.24, "least_unscreened_plasma_energy_over_polarisations_eV": 5.66, "polarisation_of_plasmon_and_onset": "along a", "lowest_plasmon_eV": null, "interband_onset_eV": null, "reflectance_percent": {"450 nm": 66, "550 nm": 70, "633 nm": 74, "650 nm": 75}, "permittivity_at_633_nm": {"ε1": -16, "ε2": 14}, "interband_ε2": {"0.5 eV": 112, "0.75 eV": 50, "1 eV": 36, "1.25 eV": 28, "1.5 eV": 22, "2 eV": 13, "3 eV": 6.2, "5 eV": 4.3}, "plasmonic_quality_−ε1/ε2_at_633_nm": 1.1, "colour_CIELAB": {"L*": 87, "a*": -1, "b*": 4, "C*": 4}, "sunlight_absorbed_by_an_opaque_piece_percent": 24, "daylight_through_a_10_nm_film_percent": 28, "width_of_hyperbolic_range_eV": 0.0, "absorption_of_a_small_sphere_in_water_um2_per_um3": {"400 to 700 nm": 22, "700 to 1350 nm": 3.0}, "mean_interband_ε2_from_800_to_2500_nm": 42}, "structure": {"cell": {"a": 4.5, "b": 14.442, "c": 5.339}, "sites": [["Ag", "4a", 0, 0.0325, 0], ["Ag", "4a", 0, 0.2279, 0.0892], ["Au", "4a", 0, 0.1576, 0.5866], ["Au", "4a", 0, 0.3907, 0.7421], ["Al", "4a", 0, 0.42, 0.244]], "relaxed_in": "r²SCAN", "starting_structure": "a calculated one from the Alexandria database"}, "ground_state": {"method": "r²SCAN", "program": "dft", "energy_above_hull_meV_per_atom": 65, "magnetic_order": "none"}, "notes_on_the_results": {"notes": ["The free electrons' plasma energy is 6.24 eV (6.7 along a, 5.7 along b and 6.3 along c). The plasmon is given for light polarised along a, where the crystal conducts best. That polarisation's ε₁ first rises through zero at 6.87 eV, but with an ε₂ of 3.0 that is too damped to count as a plasmon. With such a loss a zero counts only if its width is under a fifth of its energy, and this one's width is 4.32 eV. That polarisation has no plasmon up to 22 eV.", "For light polarised along a, the ε₂ of the transitions between bands is already over 1 at 0.3 eV, the lowest energy that is looked at, so no onset is given.", "At 633 nm, depending on the polarisation, it reflects 74% along a, 73% along b and 75% along c, a contrast of 2 points.", "The absorption of a small sphere of it in water has no strong, clear peak between 0.5 and 5 eV, but rises to 97 μm² per μm³ by 5 eV. The sphere's plasmon needs ε₁ near −3.5 and a small ε₂.", "From 6.43 eV to 6.86 eV, ε₁ is negative for one polarisation and positive for another. But to count as hyperbolic it has to be larger in size than ε₂ in both, and no such range is 0.05 eV wide. Within that stretch it comes nearest at 6.73 eV, where ε is −0.25 + 3.0i along a, 0.26 + 3.1i along b and −0.04 + 3.2i along c."]}, "run_times": {"this_property": ["r²SCAN single point with independent-particle optics (10 atoms, 320 k-points, 80-point k-mesh for the optics, 134 bands, k·p interpolation between the k-points): 2.5 min on 4 vCPUs (Intel Xeon)."]}}